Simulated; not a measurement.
{"formula": "Sb3O4F", "space_group": "P2_1/c", "property": "refractive index and optical absorption", "method": {"name": "r²SCAN by independent particles, moved to HSE06's gap, without excitons, local fields, phonons or spin–orbit coupling", "program": "dft", "known_error": "In our tests on 54 crystals with direct gaps over 1.2 eV, it missed the refractive index measured below the gap by 3% on average, while Abbe numbers were about a quarter too high, and absorption near the edge was often only half the measured."}, "notes": ["If p, d or f levels of Sb form a band edge, spin–orbit coupling mixes them, which can brighten a weak or forbidden transition, though not one that parity forbids, and can shrink the spread between polarisations.", "The onsets share the error of HSE06's gap. In our tests on 31 oxides and halides of Zn, Cd, Ga, In, Ge, Sn or Sb, HSE06's gap was nearly always narrower than the measured one, by 0.55 eV on average.", "The remaining notes are on the crystal's structure and ground state.", "The gap in r²SCAN is typically 20 to 30% too narrow, by our tests."], "values": {"refractive_index_at_long_wavelengths": 2.03, "electronic_permittivity": 4.12, "refractive_index_at_589_nm": 2.1, "refractive_index_at_589_nm_by_polarisation": {"along b": 2.06, "nearly perpendicular to the ab plane": 2.11, "at 10° from a": 2.12}, "birefringence_at_long_wavelengths": 0.052, "birefringence_at_589_nm": 0.062, "abbe_number": 21, "onset_of_direct_absorption_at_1_per_μm_eV": 4.08, "onset_above_band_gap_eV": 0.09, "onset_of_direct_absorption_at_10_per_μm_eV": 4.51, "direct_absorption_at_589_nm_per_μm": 0, "efficiency_of_an_ideal_solar_cell_0.5_μm_thick_by_direct_absorption_percent": 0.0}, "structure": {"cell": {"a": 5.657, "b": 4.788, "c": 20.553, "beta": 94.27}, "sites": [["Sb", "4e", 0.1825, 0.0715, 0.0811], ["Sb", "4e", 0.2092, 0.0587, 0.7348], ["Sb", "4e", 0.3102, 0.5186, 0.9282], ["O", "4e", 0.1045, 0.1231, 0.6423], ["O", "4e", 0.0937, 0.6689, 0.7301], ["O", "4e", 0.1173, 0.6968, 0.4689], ["O", "4e", 0.3775, 0.1685, 0.5297], ["F", "4e", 0.3972, 0.6819, 0.3613]], "relaxed_in": "r²SCAN", "starting_structure": "a calculated one from the Materials Cloud three-dimensional crystals database, as copied in the data set Massive Atomic Diversity"}, "ground_state": {"method": "r²SCAN", "program": "dft", "energy_above_hull_meV_per_atom": 0, "magnetic_order": "none"}, "notes_on_the_results": {"notes": ["Every transition is moved up by 0.66 eV, which makes the least direct gap 3.99 eV, as in HSE06. That is also its band gap.", "The transition across r²SCAN's least direct gap, at Γ, is forbidden or nearly so: its Kane energy 2|p|²/m is under 0.01 eV. The first transition at that point whose mean Kane energy is 1 eV or more lies 0.50 eV higher.", "Some polarisation reaches 1 per μm at 4.02 eV, and at 4.34 eV all of them do, a spread of 0.32 eV. The first polarisation lies along b and the last at 36° from a, 90° apart.", "Up to 11 eV, the mean ε₂, smoothed, has a peak of 5.6 at 7.0 eV."]}, "run_times": {"this_property": ["HSE06 single point with band energies (32 atoms, 12 k-points, bands at 6 k-points): 52 s on 16 vCPUs (AMD EPYC).", "r²SCAN single point with independent-particle optics, 2 runs (32 atoms, 32 k-points): 19 s (1 k-point for the optics, 55 empty bands) and 5.0 min (111 empty bands) on 16 vCPUs (AMD EPYC).", "Together these used 99 vCPU-minutes."]}}